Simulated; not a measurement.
{"fragment": "SiFCH3", "formula": "SiCH3F", "face": "Ti₅Si₃(0001)", "about": "Part of a network of reactions for the thermal atomic layer deposition of Ti5Si3 on itself. The slab was cut from the crystal at rev-vdW-DF2's lattice (a = 7.444, c = 5.105 Å), and is 7.7 Å thick, with its lowest 53% of atoms held and Si and Ti outermost. In rev-vdW-DF2 it had the lowest surface energy of 13 endings of 3 low-index faces that aren't polar, each in its smallest cell, at chemical potentials midway between those of the film's equilibria with its two neighbouring solids. It's a magnet in rev-vdW-DF2, with up to 0.3 μB on an atom, and the learned potentials that proposed its structures take no spin. In rev-vdW-DF2's tests of this slab with Cl, CO and an adatom, a finer k-mesh than the energies' moved an energy of adsorption by up to 0.005 eV (0.2%), and more held layers by 0.08 eV (3.8%), where the percentages are of those energies' mean size. The moments lie in the slab's held underside, and the calculated crystal has none. They vary by a few μB a cell with the method and the k-mesh, at little cost in energy. r²SCAN+rVV10 would make the clean slab a stronger magnet, and 10 meV an atom lower than without spin, but that state isn't used.", "method": "Plane-wave PAW DFT. rev-vdW-DF2 made the structures and vibrations, from starts that learned potentials proposed, and r²SCAN+rVV10, optB88-vdW and RPBE are single points on those structures. optB88-vdW is close kin to rev-vdW-DF2, so their agreement shows little, and RPBE has no dispersion, so it binds large fragments too weakly. A star marks what is adsorbed. Each fragment is alone in its cell on a clean face, where a film that grows is crowded and rough. Energies are electronic, with no zero-point energy unless they say so. The slab is Ti54Si36, with its lowest 48 atoms held, in a cell of 1.44 nm² by 25 Å, with a dipole correction. Its k-mesh is 2×2 shifted for structures and 3×3 shifted for energies, which are extrapolated from a Gaussian smearing of 0.2 eV. Each energy had a search for lower electronic states. rev-vdW-DF2's also tested for a magnet, and the other methods have spin only where it found one. Free molecules and solids were relaxed in rev-vdW-DF2 too, in cells and meshes of their own, and each method has one cutoff for them and the slab. Atoms count as bonded within 1.22 times the sum of their covalent radii plus 0.1 Å, and hollows of different stacking aren't told apart. Wavenumbers are with the slab held still, so by the reduced mass the stretch of a bond to one of its atoms is too low, by up to about half where that atom is much the lighter.", "search": "The learned potential PET-MAD relaxed 112 starts, which were made by docking it at random sites. It then tried 64 changes to the lowest. Another learned potential relaxed 144 more starts. DFT relaxed 4 of the proposed structures.", "known_errors": ["Against 9 binding energies of H, O and small molecules on Ru, Rh and Ir, derived from measurements, the mean absolute error was 0.33 eV (29% of the mean size) in rev-vdW-DF2, 0.49 (43%) in r²SCAN+rVV10, 0.33 (29%) in optB88-vdW and 0.29 (25%) in RPBE. In rev-vdW-DF2, all of them were too strong. RPBE's error is mostly that of NH₃ and two alkanes, which it binds too weakly or not at all. In rev-vdW-DF2, 7 differences between them of over 0.2 eV (0.61 on average) were 25% off, and 100% had the right sign. So rev-vdW-DF2 missed our pass mark (0.2 eV and 25%, with differences under 50% off and 85% right in sign). Trends between faces are barely tested. No measured case had a halogen, a precursor or a large ligand, or was on Mo or a compound.", "A random 75 early fragments were searched again, about three times as hard and from another seed. In rev-vdW-DF2 that found a state over 0.1 eV lower (3% of a mean formation energy) in 6 of them, by at most 0.8 eV. The larger ones among them had had about 50 to 65 starts on PET-MAD, where later ones have 112."], "first_starts_that_became_something_else_on_PET-MAD": {"SiCH3* + F*": 8}, "formation_energy_eV": {"reaction": "CH4(g) + SiH4(g) + HF(g) → SiFCH3* + 3 H2(g)", "rev-vdW-DF2": -2.34, "r²SCAN+rVV10": -2.4, "optB88-vdW": -2.33, "RPBE": -1.3, "range": "1.10 eV, 53% of their mean size (0.07 eV without RPBE)", "signs": "agree"}, "in_rev-vdW-DF2": {"bonded": "C to 1 Ti; H to 1 Ti; Si to 3 Ti; F to 1 Ti", "bonds_to_the_slab_Å": {"C1–Ti(s)": [2.63], "H2–Ti(s)": [2.13], "Si5–Ti(s)": [2.43, 2.65, 2.7], "F6–Ti(s)": [2.09]}, "own_bonds_Å": {"C1–H2": 1.13, "C1–H3": 1.1, "C1–H4": 1.1, "C1–Si5": 1.91, "Si5–F6": 1.8}, "bader_charge_e": -0.9, "bader_charges_e": {"C1": -0.74, "H2": -0.04, "H3": 0.04, "H4": 0.05, "Si5": 0.64, "F6": -0.85}, "work_function_eV": {"clean": 4.54, "with_it": 4.51}, "d_band_centre_of_the_bonded_atoms_when_clean_eV": 0.95, "moment_of_the_cell_μB": {"clean": 2.07, "with_it": 2.84}, "largest_move_of_a_slab_atom_Å": 0.17, "wavenumbers_cm-1": "129 144 174 211 226 248 257 297 478 638 731 758 1288 1312 1417 2610 2967 3031", "structure_Å": "C1 0.00 0.00 2.49; H2 0.91 0.22 1.85; H3 -0.15 0.92 3.07; H4 0.35 -0.81 3.15; Si5 -1.64 -0.55 1.68; F6 -1.50 -2.32 2.02; Ti(s) 0.16 0.11 -0.14; Ti(s) -1.44 -2.62 -0.04; Ti(s) -3.08 0.14 -0.15"}, "doubts": ["Some of these results are doubtful; see the notes after them."], "notes_on_the_results": {"doubts": ["It has no spin in r²SCAN+rVV10, which would make the slab a stronger magnet. Its energy includes rev-vdW-DF2's change with spin less the clean slab's, of -0.01 eV.", "It had the program's warning on its electronic state: unconfirmed state."]}, "run_times": ["a search for a fragment's poses with the learned potential PET-MAD (96 atoms): 752 s on 16 vCPUs (AMD EPYC).", "relaxations with a learned potential, and not DFT (96 atoms): 32 s on one shared H100.", "rev-vdW-DF2 relaxation of a slab, 5 runs (90 to 96 atoms): 360 to 1,928 s each on 16 vCPUs (AMD EPYC, Intel Xeon).", "rev-vdW-DF2 single point on a slab, with a search for lower electronic states, 5 runs (90 to 96 atoms): 38 to 9,352 s each on 16 vCPUs (AMD EPYC, Intel Xeon).", "r²SCAN+rVV10 single point on a slab, with a search for lower electronic states, 2 runs (90 to 96 atoms): 334 to 876 s each on 16 vCPUs (Intel Xeon).", "optB88-vdW single point on a slab, with a search for lower electronic states, 2 runs (90 to 96 atoms): 831 to 889 s each on 16 vCPUs (AMD EPYC).", "RPBE single point on a slab, with a search for lower electronic states, 2 runs (90 to 96 atoms): 1,117 to 1,175 s each on 16 vCPUs (AMD EPYC).", "rev-vdW-DF2 force constants of an adsorbate by finite differences in the DFT code (96 atoms): 2,499 s on 16 vCPUs (Intel Xeon)."]}